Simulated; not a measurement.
{"formula": "Sr2Au6Si", "space_group": "Fm-3m", "property": "electric field gradients and quadrupole couplings", "method": {"name": "r²SCAN", "program": "dft", "known_error": "These runs use's own PAW data, which differ from the ground state's."}, "notes": ["The gradients are for atoms at rest. Vzz is the tensor's principal value of largest size. A coupling is the size of eQVzz/h, for the isotope's tabulated quadrupole moment Q (Stone, IAEA, INDC(NDS)-0833, 2021).", "Spin–orbit coupling is left out, which can move the gradients at and beside Au. In our tests it moved some heavy elements' by next to nothing, and Bi's in Bi₂Se₃ by over half."], "values": {"sites": {"Sr": {"Vzz_1e21_V_per_m2": 0.0}, "Au": {"Vzz_1e21_V_per_m2": -17.7, "asymmetry": 0.0, "Vzz_axis": "along ⟨100⟩ (towards a neighbouring Si)", "isotope": "197Au", "quadrupole_coupling_size_MHz": 234, "highest_NQR_line_MHz": 117}, "Si": {"Vzz_1e21_V_per_m2": 0.0}}}, "structure": {"cell": {"a": 9.204}, "sites": [["Sr", "8c", 0.25, 0.25, 0.25], ["Au", "24e", 0.2725, 0, 0], ["Si", "4a", 0, 0, 0]], "relaxed_in": "r²SCAN", "starting_structure": "a calculated one from the Alexandria database"}, "ground_state": {"method": "r²SCAN", "program": "dft", "energy_above_hull_meV_per_atom": 67, "magnetic_order": "none"}, "notes_on_the_results": {"notes": ["Among the atoms of Au, Vzz lies along 3 different directions.", "By Löwdin's projections in the DFT code, Au's d orbitals hold 9.69 electrons, and dxy + dx²−y² − (dxz + dyz)/2 − dz² is +0.07, with z along the axis of Vzz. These counts move charge from anions to cations, so they compare only between sites with like neighbours, and to about 0.03 electron. A positive imbalance makes Vzz more positive, but uneven p orbitals, which aren't counted, often outweigh it.", "The gradient at Au is less sure than the known error says. Those of linear gold(I) were 11 to 38% too small, and those of square-planar gold(III) up to 1.9 mm/s off, most of all where the measured one is near zero."]}, "run_times": {"this_property": ["r²SCAN single point with electric field gradients (9 atoms, 13×13×13 k-mesh): 62 s on 4 vCPUs (Intel Xeon).", "r²SCAN single point with electric field gradients on a coarser k-mesh as a check (9 atoms, 1,024 k-points): 43 s on 4 vCPUs (Intel Xeon).", "r²SCAN single point (9 atoms, 8×8×8 k-mesh): 10 s on 4 vCPUs (AMD EPYC).", "Together these used 7.7 vCPU-minutes."]}}